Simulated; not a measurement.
{"formula": "Rb2AgAs3Se6", "space_group": "P2_1/c", "property": "point defect", "of": {"defect": "Ba on Rb's site", "site": ["Rb", "4e", 0.2763, 0.6299, 0.6104]}, "method": {"name": "DD-RSH-CAM supercell at one k-point, with the atoms held where r²SCAN+rVV10 left them after a search in PBEsol, and corrected for its size", "program": "VASP 6.6.1, with our DFT code for the band gap and the permittivities, and pydefect 0.10.1 for the correction", "known_error": "Seventeen donors' levels were 0.19 eV from measured ones on average, but the six deeper than 0.1 eV were 0.4 off and the worst 1.7."}, "notes": ["Charges from +1 to −1 were calculated, in a supercell of 96 atoms whose images lie 14.9 Å apart. There, at one mean-value k-point, away from Γ, VASP relaxed twelve defect structures with PBEsol, and then, with r²SCAN+rVV10, the best at each charge that the defect held. A relaxation stops, often at its first step in the second functional, once it is predicted to gain under 4 meV more in the first or 8 meV in the second, and that gain is counted. One that runs out of steps may have up to 50 meV left. The size correction (after Kumagai and Oba) uses a static permittivity of 8.1 to 10.9 by axis. Of two sites it is on the one that is lowest at a charge of +1, by 0.06 eV in PBEsol. Its other charges were started only there, and on another site its levels may differ.", "Only the nearest neighbours are listed, so longer bonds may be left out.", "The remaining notes are on the crystal's structure and ground state.", "r²SCAN+rVV10 puts Cu's and Ag's filled d levels too high, so such a compound's gap is typically 0.6 to 1.1 eV too narrow, and can close."], "caution": "Some of these results are doubtful; see the notes after them.", "values": {"host_band_gap_eV": 2.63, "stable_charges": [1, 0], "further_charges_may_be_stable": true, "transition_levels": [{"charges": "+1/0", "above_valence_band_eV": 2.32, "below_conduction_band_eV": 0.31}]}, "structure": {"cell": {"a": 12.712, "b": 7.702, "c": 18.233, "beta": 128.44}, "sites": [["Rb", "4e", 0.0799, 0.1105, 0.2328], ["Rb", "4e", 0.2763, 0.6299, 0.6104], ["Ag", "4e", 0.0285, 0.0057, 0.425], ["As", "4e", 0.2811, 0.0905, 0.6541], ["As", "4e", 0.3399, 0.5442, 0.3684], ["As", "4e", 0.3898, 0.1613, 0.5065], ["Se", "4e", 0.0858, 0.2358, 0.0505], ["Se", "4e", 0.1578, 0.6783, 0.231], ["Se", "4e", 0.2241, 0.1051, 0.9182], ["Se", "4e", 0.2531, 0.5832, 0.9567], ["Se", "4e", 0.3855, 0.2113, 0.8086], ["Se", "4e", 0.4567, 0.2354, 0.6606]], "relaxed_in": "r²SCAN+rVV10", "starting_structure": "a measured one from the Crystallography Open Database"}, "ground_state": {"method": "r²SCAN+rVV10", "program": "our DFT code", "energy_above_hull_meV_per_atom": 0, "magnetic_order": "none"}, "notes_on_the_results": {"notes": ["VASP then ran DD-RSH-CAM on two of the defect's structures and on the perfect cell, with the atoms held. Those are the states that were stable in r²SCAN or might become so, and the hybrid hasn't tested any other charge. The valence-band top is the perfect cell's highest level, moved by r²SCAN's step from its k-point to the true top, and the gap of 2.6 eV is DD-RSH-CAM's by our DFT code. DD-RSH-CAM's share of exact exchange falls from 100% at short range to 16% at long range, which is the inverse of the crystal's electronic permittivity, and is half way between at 0.4 Å.", "As the Fermi level rises through the gap, the defect's charge goes from +1 to 0. (+1/0) lies 2.32 eV above the valence-band top and 0.31 eV below the conduction-band bottom. No negative state was found to be stable in the gap (but no starting structure put a second electron into the first one's distortion).", "Counting from the valence-band top, the study from r²SCAN+rVV10's energies, in HSE06's gap of 2.1 eV, has (+1/0) at 1.72 eV. That puts (+1/0) 0.42 eV below HSE06's conduction-band bottom. That study's energy at a charge of 0 isn't plain r²SCAN's, whose self-interaction tends to spread a carrier. The trapped electron's energy is taken from its orbital, as calculated in the same structure without that carrier. Not all of that study's levels are settled.", "At a charge of +1, it has 8 Se at 3.34 to 3.63 Å, 1 As at 3.55 Å and 1 Ag at 3.96 Å, where Rb had 8 Se at 3.42 to 3.70 Å, 1 As at 3.63 Å and 1 Ag at 4.06 Å. At a charge of 0, with one unpaired electron and 66% of the atoms' spin on one As and one Se, it has 8 Se at 3.35 to 3.63 Å, 1 As at 3.48 Å and 1 Ag at 3.83 Å, where Rb had 8 Se at 3.42 to 3.70 Å, 1 As at 3.63 Å and 1 Ag at 4.06 Å.", "With self-interaction taken out, the study in r²SCAN traps an electron 0.42 eV from the conduction-band bottom, at a charge of 0. Methods can differ by half an eV or more on such a carrier, even on one structure.", "At a charge of −1 the extra electrons spread widely from each of the search's usual starting structures that settled in PBEsol, whose conduction band lies too low. So four distorted starting structures were relaxed again at a k-point where that band lies 0.07 eV higher. None gave a settled structure with those electrons localised in the gap. A DX centre isn't ruled out."]}, "run_times": {"this_property": ["Our DFT code, r²SCAN DFPT permittivity and Born charges with their ground state (48 atoms, 12 k-points, further k-points of its own for the field's response): 3.3 min on 16 vCPUs (Intel Xeon).", "Our DFT code, RPA@r²SCAN dielectric matrix at one q-point with its ground state (48 atoms, 1 k-point, 5,833 empty bands, 100 eV screening cutoff): 20 min on 16 vCPUs (Intel Xeon).", "Our DFT code, DD-RSH-CAM single point (48 atoms, 4 k-points): 32 min on 32 vCPUs (Intel Xeon).", "Our DFT code, DD-RSH-CAM's screened stand-in single point with band energies (48 atoms, 4 k-points, bands at 3 k-points): 2.8 h on 32 vCPUs (Intel Xeon).", "Our DFT code, r²SCAN single point, 2 runs (48 atoms): 16 s (12 k-points) and 36 s (32 k-points) on 16 vCPUs (Intel Xeon).", "Our DFT code, r²SCAN single point with band energies, 4 runs (48 atoms): from 36 s (18 k-points, bands at 4 k-points) to 1.9 min (12 k-points, bands at 43 k-points) on 16 vCPUs, summing to 4.4 min.", "Our DFT code, HSE06 single point with band energies (48 atoms, 4 k-points, bands at 3 k-points): 3.0 h on 32 vCPUs (Intel Xeon).", "Our DFT code, r²SCAN DFPT Γ-point phonons, permittivity and Born charges with their ground state (48 atoms, 12 k-points, further k-points of its own for the field's response): 9.8 min on 16 vCPUs (Intel Xeon).", "pydefect, finite-size charge corrections, 15 runs: 2 to 4 s each on 4 vCPUs, summing to 36 s.", "Its runs, timed or not, include those on the perfect crystal, and the semilocal search for the defect's structures."]}}